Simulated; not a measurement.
{"formula": "Cd4Te3Se", "space_group": "P-43m", "property": "effective masses", "method": {"name": "r²SCAN+rVV10 without spin–orbit coupling or phonons, as the bare bands' conductivity masses, averaged over each edge's carriers at 300 K", "program": "The DFT code and BoltzTraP2 26.3.1", "known_error": "In our tests against HSE06 with spin–orbit coupling, r²SCAN's mean masses were 8% off for the electrons of 12 semiconductors and 13% off for the holes of nine, which were mostly too light."}, "notes": ["The distance to the next band is the least at one k-point, among the states within 0.1 eV of the edge.", "Spin–orbit coupling on its heavy atoms can change the masses markedly.", "Spin–orbit coupling splits a degenerate valence top, and in our tests on nine cubic crystals made the holes' density-of-states mass 1.8 times lighter.", "The remaining notes are on the crystal's structure and ground state.", "Without spin–orbit coupling, a narrow gap in r²SCAN+rVV10 of a compound of Sb, Te, Hg or Tl can be too wide as well as too narrow.", "With spin–orbit coupling a gap in r²SCAN+rVV10 is usually too narrow, so it needn't be nearer the real one than the gap without."], "structure": {"cell": {"a": 6.414}, "sites": [["Cd", "4e", 0.2409, 0.2409, 0.2409], ["Te", "3c", 0, 0.5, 0.5], ["Se", "1a", 0, 0, 0]], "relaxed_in": "r²SCAN+rVV10", "starting_structure": "an ordered model of a disordered alloy, made by putting other elements into a structure from the Materials Project or the Crystallography Open Database and relaxing it with the learned potential PET-OMat"}, "values": {"electron_mass_mₑ": 0.1, "electron_density_of_states_mass_mₑ": 0.094, "effective_density_of_conduction_states_at_300_K_per_cm3": 7.2e+17, "conduction_bottom_at": "Γ", "distance_to_the_next_conduction_band_eV": 1.78, "hole_mass_mₑ": 0.63, "hole_density_of_states_mass_mₑ": 1.8, "effective_density_of_valence_states_at_300_K_per_cm3": 6e+19, "valence_top_at": "Γ", "distance_to_the_next_valence_band_eV": 0.0}, "ground_state": {"method": "r²SCAN+rVV10", "program": "dft", "energy_above_hull_meV_per_atom": 11, "magnetic_order": "none"}, "notes_on_the_results": {"notes": ["Three bands meet at the valence top."]}, "run_times": {"this_property": ["r²SCAN+rVV10 single point with band energies (8 atoms, 32 k-points, bands at 19 k-points): 12 s on 4 vCPUs (AMD EPYC).", "r²SCAN+rVV10 single point with band energies, 5 runs (8 atoms, 32 k-points): from 10 s (bands at 79 k-points) to 17 s (bands at 320 k-points) on 16 vCPUs (AMD EPYC), summing to 66 s.", "BoltzTraP2, band interpolation and Boltzmann transport (8 atoms, 4 bands, 450 irreducible k-points): 16 s on 4 vCPUs (AMD EPYC).", "Together these used 19 vCPU-minutes."]}}